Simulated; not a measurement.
{"formula": "LaNiAl4", "space_group": "Cmcm", "property": "Bader charges", "method": {"name": "r²SCAN, with Bader's analysis of the density", "program": "our DFT code", "known_error": "In our tests on over 100 crystals, our DFT code's and VASP's mean charges of an element differed by 0.01 e in the median, and by about 0.3 e at most, in perchlorates, where our DFT code's match a calculation with all the electrons."}, "notes": ["Sites are numbered by element in the order of the structure's list, and are given only where an element's atoms differ by 0.05 e or more.", "A Bader charge is not an oxidation state: in a salt it's usually smaller, and in an alloy it also counts how the atoms share the space.", "Our own script averages the atoms' charges, and gives any maximum of the density on a bond between two like atoms of a non-metal or metalloid to those atoms.", "Electrons between the atoms, as in an electride, count as an atom's unless the density has a maximum there."], "caution": "The crystal's structure or ground state is in some doubt; see the notes after the results.", "values": {"mean_charges_e": {"La": 1.19, "Ni": -3.37, "Al": 0.55}, "charges_of_unlike_sites_e": {"Al1": -0.39, "Al2": 0.42, "Al3": 1.08}, "mean_basin_volumes_Å3": {"La": 21.9, "Ni": 27.2, "Al": 15.2}}, "structure": {"cell": {"a": 4.145, "b": 15.921, "c": 6.676}, "sites": [["La", "4c", 0, 0.3857, 0.25], ["Ni", "4c", 0, 0.7255, 0.25], ["Al", "4a", 0, 0, 0], ["Al", "4c", 0, 0.5809, 0.25], ["Al", "8f", 0, 0.1932, 0.0555]], "relaxed_in": "r²SCAN", "starting_structure": "a calculated one from the Alexandria database"}, "ground_state": {"method": "r²SCAN", "program": "our DFT code", "energy_above_hull_meV_per_atom": 33, "magnetic_order": "none"}, "notes_on_the_results": {"notes": ["The remaining notes are on the crystal's structure and ground state.", "Learned potentials relaxed some other structures of this formula and put them higher, and DFT didn't calculate them, so one may still be lower."]}, "run_times": {"this_property": ["Our DFT code, r²SCAN single point with Bader charges (12 atoms, 384 k-points): 47 s on 4 vCPUs (AMD EPYC)."]}}